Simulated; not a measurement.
{"series": "the reactions of one O vacancy (at O201, a vacancy of O) in a stack of amorphous ZrO₂ on amorphous Al₂O₃, by the reagent", "what_changes": "the reagent", "about": "These values are gathered from the members' own records, and the series may have further members that aren't given here. A pair of members is compared in the methods that have both. The methods disagree on it if two put it in opposite orders, each by more than any stated margin, and it's otherwise too close to tell if one is within that margin. Signs are counted likewise. A percentage is null where the mean size is within the margin. Agreement between methods doesn't show that they're right.", "quantities": [{"quantity": "the barrier from the start, in eV", "methods_and_checks": [{"for": ["H that leaves", "a proton that strips its H"], "about": "Plane-wave PAW DFT, with waves that fade out about a cutoff of 510 eV and end at 561, the one k-point (¼, ¼, ¼) and 0.01 eV of Gaussian smearing. A learned potential proposed each route, and r²SCAN and HSE06 each relaxed its ends and its elastic band, unless a member's note says otherwise. The other hybrids are single points on HSE06's path, and the other functionals on r²SCAN's. Each member has its own lowest route, so the partner atoms can differ, as well as what the series changes. A route has a start and an end. Each is this route's own local minimum, with the reactants or the products side by side, and their lowest form can lie well under it. Against 10 measured activation energies of H₂'s reaction with dangling bonds and of the H's loss, with zero-point terms, HSE06 was 0.35 eV off on average (16% of their size). That missed our marks, but beat predicting no change between like cases. The others' mean misses were: HISS 0.36 eV (17%), r²SCAN 0.39 eV (18%). At the Si and Ge of a channel, its barriers counted from H₂ in the gas were on average 0.33 eV too low (21%), and its energies to free an H atom 0.48 eV too high (18%). Some of the measured barriers count from H₂ dissolved in the oxide, which could move that first error by 0.1 eV (6%) either way. Those are all in Si, SiGe, SiC or SiO₂, and no other material's, passivant's or step's energy was checked."}, {"for": ["H₂"], "about": "Plane-wave PAW DFT, with waves that fade out about a cutoff of 510 eV and end at 561, the one k-point (¼, ¼, ¼) and 0.01 eV of Gaussian smearing. A learned potential proposed each route, and r²SCAN and HSE06 each relaxed its ends and its elastic band, unless a member's note says otherwise. The other hybrids are single points on HSE06's path, and the other functionals on r²SCAN's. Each member has its own lowest route, so the partner atoms can differ, as well as what the series changes. A route has a start and an end. Each is this route's own local minimum, with the reactants or the products side by side, and their lowest form can lie well under it. A site alone was relaxed once from the clean stack's structure, with no search for lower forms. Against 10 measured activation energies of H₂'s reaction with dangling bonds and of the H's loss, with zero-point terms, HSE06 was 0.35 eV off on average (16% of their size). That missed our marks, but beat predicting no change between like cases. The others' mean misses were: HISS 0.36 eV (17%), r²SCAN 0.39 eV (18%). At the Si and Ge of a channel, its barriers counted from H₂ in the gas were on average 0.33 eV too low (21%), and its energies to free an H atom 0.48 eV too high (18%). Some of the measured barriers count from H₂ dissolved in the oxide, which could move that first error by 0.1 eV (6%) either way. Those are all in Si, SiGe, SiC or SiO₂, and no other material's, passivant's or step's energy was checked."}], "members": [{"member": "H that leaves", "note": "The step is H in the O vacancy → the vacancy + H on a nearby anion, in a cell of charge +1. In r²SCAN another route's end, with the products placed otherwise, lies 0.47 eV under this one's, so the barrier from there is that much higher. The two paths differ in whether Zr2–O50, Zr27–O44, Zr38–O46 and Zr15–H251 change, so some of the functionals' spread may come from that.", "HSE06": 3.05, "HISS": 3.31, "r²SCAN": 3.13}, {"member": "H₂", "note": "The step is the O vacancy + H₂ → 2 H on its cations.", "HSE06": 0.37, "HISS": 0.38, "r²SCAN": 0.32, "r²SCAN+rVV10": 0.33, "RPBE": 0.35}, {"member": "a proton that strips its H", "note": "The step is H in the O vacancy + H on a nearby anion → the vacancy + H₂, in a cell of charge +2. In HSE06 the program warned that an end may lie above its minimum, which would make the barrier from it too low. In HSE06 an atom over 5 Å away moves by over 0.4 Å between the ends, so the energies may include a change in the stack itself. In r²SCAN another route's end, with the products placed otherwise, lies 0.07 eV under this one's, so the barrier from there is that much higher. The two paths differ in whether O86–Al161, O88–Al124, O96–Al146, O100–Al172, Zr2–O100 and O115–Al126 change, so some of the functionals' spread may come from that.", "HSE06": 0.81, "HISS": 0.92, "r²SCAN": 0.81}], "agreement": {"margin": 0.05, "all methods": {"on_each_member's_sign": {"agree": 3, "disagree": 0}, "on_each_pair's_order": {"agree": 3, "disagree": 0}}, "HISS against HSE06": {"on_each_member's_sign": {"agree": 3, "disagree": 0}, "on_each_pair's_order": {"agree": 3, "disagree": 0}, "mean_difference": 0.127, "mean_absolute_difference_as_percent_of_the_mean_size": 9.0, "mean_absolute_difference_in_changes_between_members_as_percent_of_their_mean_size": 9.3}, "r²SCAN against HSE06": {"on_each_member's_sign": {"agree": 3, "disagree": 0}, "on_each_pair's_order": {"agree": 3, "disagree": 0}, "mean_difference": 0.01, "mean_absolute_difference_as_percent_of_the_mean_size": 3.1, "mean_absolute_difference_in_changes_between_members_as_percent_of_their_mean_size": 4.9}}}, {"quantity": "the reverse barrier, in eV", "methods_and_checks": [{"for": ["H that leaves", "a proton that strips its H"], "about": "Plane-wave PAW DFT, with waves that fade out about a cutoff of 510 eV and end at 561, the one k-point (¼, ¼, ¼) and 0.01 eV of Gaussian smearing. A learned potential proposed each route, and r²SCAN and HSE06 each relaxed its ends and its elastic band, unless a member's note says otherwise. The other hybrids are single points on HSE06's path, and the other functionals on r²SCAN's. Each member has its own lowest route, so the partner atoms can differ, as well as what the series changes. A route has a start and an end. Each is this route's own local minimum, with the reactants or the products side by side, and their lowest form can lie well under it. Against 10 measured activation energies of H₂'s reaction with dangling bonds and of the H's loss, with zero-point terms, HSE06 was 0.35 eV off on average (16% of their size). That missed our marks, but beat predicting no change between like cases. The others' mean misses were: HISS 0.36 eV (17%), r²SCAN 0.39 eV (18%). At the Si and Ge of a channel, its barriers counted from H₂ in the gas were on average 0.33 eV too low (21%), and its energies to free an H atom 0.48 eV too high (18%). Some of the measured barriers count from H₂ dissolved in the oxide, which could move that first error by 0.1 eV (6%) either way. Those are all in Si, SiGe, SiC or SiO₂, and no other material's, passivant's or step's energy was checked."}, {"for": ["H₂"], "about": "Plane-wave PAW DFT, with waves that fade out about a cutoff of 510 eV and end at 561, the one k-point (¼, ¼, ¼) and 0.01 eV of Gaussian smearing. A learned potential proposed each route, and r²SCAN and HSE06 each relaxed its ends and its elastic band, unless a member's note says otherwise. The other hybrids are single points on HSE06's path, and the other functionals on r²SCAN's. Each member has its own lowest route, so the partner atoms can differ, as well as what the series changes. A route has a start and an end. Each is this route's own local minimum, with the reactants or the products side by side, and their lowest form can lie well under it. A site alone was relaxed once from the clean stack's structure, with no search for lower forms. Against 10 measured activation energies of H₂'s reaction with dangling bonds and of the H's loss, with zero-point terms, HSE06 was 0.35 eV off on average (16% of their size). That missed our marks, but beat predicting no change between like cases. The others' mean misses were: HISS 0.36 eV (17%), r²SCAN 0.39 eV (18%). At the Si and Ge of a channel, its barriers counted from H₂ in the gas were on average 0.33 eV too low (21%), and its energies to free an H atom 0.48 eV too high (18%). Some of the measured barriers count from H₂ dissolved in the oxide, which could move that first error by 0.1 eV (6%) either way. Those are all in Si, SiGe, SiC or SiO₂, and no other material's, passivant's or step's energy was checked."}], "members": [{"member": "H that leaves", "note": "The step is H in the O vacancy → the vacancy + H on a nearby anion, in a cell of charge +1. In r²SCAN another route's end, with the products placed otherwise, lies 0.47 eV under this one's, so the barrier from there is that much higher. The two paths differ in whether Zr2–O50, Zr27–O44, Zr38–O46 and Zr15–H251 change, so some of the functionals' spread may come from that.", "HSE06": 0.63, "HISS": 0.71, "r²SCAN": 0.43}, {"member": "H₂", "note": "The step is the O vacancy + H₂ → 2 H on its cations.", "HSE06": 2.06, "HISS": 2.21, "r²SCAN": 2.06, "r²SCAN+rVV10": 2.03, "RPBE": 1.9}, {"member": "a proton that strips its H", "note": "The step is H in the O vacancy + H on a nearby anion → the vacancy + H₂, in a cell of charge +2. In HSE06 the program warned that an end may lie above its minimum, which would make the barrier from it too low. In HSE06 an atom over 5 Å away moves by over 0.4 Å between the ends, so the energies may include a change in the stack itself. In r²SCAN another route's end, with the products placed otherwise, lies 0.07 eV under this one's, so the barrier from there is that much higher. The two paths differ in whether O86–Al161, O88–Al124, O96–Al146, O100–Al172, Zr2–O100 and O115–Al126 change, so some of the functionals' spread may come from that.", "HSE06": 0.74, "HISS": 0.93, "r²SCAN": 0.63}], "agreement": {"margin": 0.05, "all methods": {"on_each_member's_sign": {"agree": 3, "disagree": 0}, "on_each_pair's_order": {"agree": 3, "disagree": 0}}, "HISS against HSE06": {"on_each_member's_sign": {"agree": 3, "disagree": 0}, "on_each_pair's_order": {"agree": 3, "disagree": 0}, "mean_difference": 0.14, "mean_absolute_difference_as_percent_of_the_mean_size": 12.2, "mean_absolute_difference_in_changes_between_members_as_percent_of_their_mean_size": 7.7}, "r²SCAN against HSE06": {"on_each_member's_sign": {"agree": 3, "disagree": 0}, "on_each_pair's_order": {"agree": 3, "disagree": 0}, "mean_difference": -0.103, "mean_absolute_difference_as_percent_of_the_mean_size": 9.0, "mean_absolute_difference_in_changes_between_members_as_percent_of_their_mean_size": 14.0}}}, {"quantity": "the reaction energy, in eV", "methods_and_checks": [{"for": ["H that leaves", "a proton that strips its H"], "about": "Plane-wave PAW DFT, with waves that fade out about a cutoff of 510 eV and end at 561, the one k-point (¼, ¼, ¼) and 0.01 eV of Gaussian smearing. A learned potential proposed each route, and r²SCAN and HSE06 each relaxed its ends and its elastic band, unless a member's note says otherwise. The other hybrids are single points on HSE06's path, and the other functionals on r²SCAN's. Each member has its own lowest route, so the partner atoms can differ, as well as what the series changes. A route has a start and an end. Each is this route's own local minimum, with the reactants or the products side by side, and their lowest form can lie well under it. Against 10 measured activation energies of H₂'s reaction with dangling bonds and of the H's loss, with zero-point terms, HSE06 was 0.35 eV off on average (16% of their size). That missed our marks, but beat predicting no change between like cases. The others' mean misses were: HISS 0.36 eV (17%), r²SCAN 0.39 eV (18%). At the Si and Ge of a channel, its barriers counted from H₂ in the gas were on average 0.33 eV too low (21%), and its energies to free an H atom 0.48 eV too high (18%). Some of the measured barriers count from H₂ dissolved in the oxide, which could move that first error by 0.1 eV (6%) either way. Those are all in Si, SiGe, SiC or SiO₂, and no other material's, passivant's or step's energy was checked."}, {"for": ["H₂"], "about": "Plane-wave PAW DFT, with waves that fade out about a cutoff of 510 eV and end at 561, the one k-point (¼, ¼, ¼) and 0.01 eV of Gaussian smearing. A learned potential proposed each route, and r²SCAN and HSE06 each relaxed its ends and its elastic band, unless a member's note says otherwise. The other hybrids are single points on HSE06's path, and the other functionals on r²SCAN's. Each member has its own lowest route, so the partner atoms can differ, as well as what the series changes. A route has a start and an end. Each is this route's own local minimum, with the reactants or the products side by side, and their lowest form can lie well under it. A site alone was relaxed once from the clean stack's structure, with no search for lower forms. Against 10 measured activation energies of H₂'s reaction with dangling bonds and of the H's loss, with zero-point terms, HSE06 was 0.35 eV off on average (16% of their size). That missed our marks, but beat predicting no change between like cases. The others' mean misses were: HISS 0.36 eV (17%), r²SCAN 0.39 eV (18%). At the Si and Ge of a channel, its barriers counted from H₂ in the gas were on average 0.33 eV too low (21%), and its energies to free an H atom 0.48 eV too high (18%). Some of the measured barriers count from H₂ dissolved in the oxide, which could move that first error by 0.1 eV (6%) either way. Those are all in Si, SiGe, SiC or SiO₂, and no other material's, passivant's or step's energy was checked."}], "members": [{"member": "H that leaves", "note": "The step is H in the O vacancy → the vacancy + H on a nearby anion, in a cell of charge +1. In r²SCAN another route's end, with the products placed otherwise, lies 0.47 eV under this one's, so the barrier from there is that much higher. The two paths differ in whether Zr2–O50, Zr27–O44, Zr38–O46 and Zr15–H251 change, so some of the functionals' spread may come from that.", "HSE06": 2.42, "HISS": 2.6, "r²SCAN": 2.69}, {"member": "H₂", "note": "The step is the O vacancy + H₂ → 2 H on its cations.", "HSE06": -1.69, "HISS": -1.83, "r²SCAN": -1.74, "r²SCAN+rVV10": -1.7, "RPBE": -1.55}, {"member": "a proton that strips its H", "note": "The step is H in the O vacancy + H on a nearby anion → the vacancy + H₂, in a cell of charge +2. In HSE06 the program warned that an end may lie above its minimum, which would make the barrier from it too low. In HSE06 an atom over 5 Å away moves by over 0.4 Å between the ends, so the energies may include a change in the stack itself. In r²SCAN another route's end, with the products placed otherwise, lies 0.07 eV under this one's, so the barrier from there is that much higher. The two paths differ in whether O86–Al161, O88–Al124, O96–Al146, O100–Al172, Zr2–O100 and O115–Al126 change, so some of the functionals' spread may come from that.", "HSE06": 0.07, "HISS": -0.01, "r²SCAN": 0.18}], "agreement": {"margin": 0.05, "all methods": {"on_each_member's_sign": {"agree": 2, "disagree": 0, "too_close_to_tell": 1}, "on_each_pair's_order": {"agree": 3, "disagree": 0}}, "HISS against HSE06": {"on_each_member's_sign": {"agree": 2, "disagree": 0, "too_close_to_tell": 1}, "on_each_pair's_order": {"agree": 3, "disagree": 0}, "mean_difference": -0.0133, "mean_absolute_difference_as_percent_of_the_mean_size": 9.6, "mean_absolute_difference_in_changes_between_members_as_percent_of_their_mean_size": 7.8}, "r²SCAN against HSE06": {"on_each_member's_sign": {"agree": 3, "disagree": 0}, "on_each_pair's_order": {"agree": 3, "disagree": 0}, "mean_difference": 0.11, "mean_absolute_difference_as_percent_of_the_mean_size": 10.3, "mean_absolute_difference_in_changes_between_members_as_percent_of_their_mean_size": 7.8}}}]}